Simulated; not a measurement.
{"formula": "TmAu4", "space_group": "I4/m", "property": "electric field gradients and quadrupole couplings", "method": {"name": "r²SCAN", "program": "our DFT code", "known_error": "These runs use's own PAW data, which differ from the ground state's."}, "notes": ["The gradients are for atoms at rest. Vzz is the tensor's principal value of largest size. A coupling is the size of eQVzz/h, for the isotope's tabulated quadrupole moment Q (Stone, IAEA, INDC(NDS)-0833, 2021).", "Spin–orbit coupling is left out, which can move the gradients at and beside Au. In our tests it moved some heavy elements' by next to nothing, and Bi's in Bi₂Se₃ by over half.", "In our tests on five metals of lanthanides with 4f in the core, each relaxed in both codes, our DFT code's and VASP's gradients at atoms other than the lanthanide and Pt differed by up to a quarter, and small ones and their asymmetries by more.", "Any hyperfine field from the 4f moments of Tm is left out.", "The remaining notes are on the crystal's structure and ground state.", "Tm is calculated as trivalent, with its 4f electrons held in the core, so their moment and levels are left out. Its PAW file is pslibrary's, regenerated with an added f projector that was set by agreement with VASP.", "The ground state's values with spin–orbit coupling are our DFT code's without it, plus the changes that VASP finds in r²SCAN, since our DFT code can't add it with our PAW files that hold 4f electrons in the core."], "structure": {"cell": {"a": 6.705, "c": 4.143}, "sites": [["Tm", "2a", 0, 0, 0], ["Au", "8h", 0.1999, 0.3992, 0]], "relaxed_in": "r²SCAN", "starting_structure": "a calculated one from the Materials Project"}, "values": {"sites": {"Tm": {"Vzz_1e21_V_per_m2": null}, "Au": {"Vzz_1e21_V_per_m2": -8.08, "asymmetry": 0.65, "Vzz_axis": "at right angles to c", "isotope": "197Au", "quadrupole_coupling_size_MHz": 107, "highest_NQR_line_MHz": 57.0}}}, "ground_state": {"method": "r²SCAN", "program": "our DFT code", "energy_above_hull_meV_per_atom": 0, "magnetic_order_without_4f_moments": "none"}, "notes_on_the_results": {"notes": ["In 10²¹ V/m², Vzz comes out as −4.51 (asymmetry 0.00) at Tm. That isn't given as a value, since the 4f electrons are frozen as a round shell, which leaves out their own gradient.", "By Löwdin's projections in our DFT code, Au's d orbitals hold 9.68 electrons, and dxy + dx²−y² − (dxz + dyz)/2 − dz² is −0.02, with z along the axis of Vzz. These counts move charge from anions to cations, so they compare only between sites with like neighbours, and to about 0.03 electron. A positive imbalance makes Vzz more positive, but uneven p orbitals, which aren't counted, often outweigh it.", "The gradient at Au is less sure than the known error says. Those of linear gold(I) were 11 to 38% too small, and those of square-planar gold(III) up to 1.9 mm/s off, most of all where the measured one is near zero."]}, "run_times": {"this_property": ["Our DFT code, r²SCAN single point with electric field gradients (5 atoms, 4,320 k-points): 2.0 min on 4 vCPUs (Intel Xeon).", "Our DFT code, r²SCAN single point with electric field gradients on a coarser k-mesh as a check (5 atoms, 2,048 k-points): 39 s on 4 vCPUs (Intel Xeon).", "Our DFT code, r²SCAN single point (5 atoms, 1,215 k-points): 21 s on 4 vCPUs (AMD EPYC).", "Together these used 12 vCPU-minutes."]}}